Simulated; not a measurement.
{"material": "perovskite CaTiO₃ with 1 Zn for Ti and 2 Nb for Ti in 8 formula units, in the lowest arrangement found, stress-free", "wanted": "its permittivity, soft modes and gap, as a capacitor's dielectric", "series": ["perovskite ATiO₃ with 1 Zn for Ti and 2 Nb for Ti in 8 formula units, in the lowest arrangement found, stress-free: A changes", "perovskite CaTiO₃ with 1 M for Ti and 2 Nb for Ti in 8 formula units, in the lowest arrangement found, stress-free: M changes", "perovskite CaTiO₃ with 1 Zn for Ti in 8 formula units, made neutral, in the lowest arrangement found, stress-free: what makes it neutral changes", "perovskite CaTiO₃ with 1 Zn for Ti and 2 M for Ti in 8 formula units, in the lowest arrangement found, stress-free: M changes"], "method": "Plane-wave PAW DFT in VASP 6.6.1 (a patched build, r10), at 0 K and without spin, in a neutral periodic cell, Ca₈Ti₅ZnNb₂O₂₄. It has a cutoff of 600 eV, mostly the GW potentials, a correction for Pulay stress, and 8 k-points, moved a quarter of a step off Γ. The learned potential PET-MAD relaxed all 6 distinct arrangements of the added and missing atoms. It then searched for distortions from 190 shaken starts, and PBEsol relaxed its lowest 9 minima and went on from the lowest. The arrangements had two searches, of which the second and longer favoured symmetric ones, and replaced the first only if PBEsol put it 3 meV per formula unit lower. As the cell repeats, its added Zn and Nb atoms form endless sheets of sites under 4 Å apart. Each functional relaxed the atoms and the lattice itself, and went on downhill wherever a vibration at Γ was unstable, alone or with a strain, whose stiffness was taken from the learned potential. So only distortions with this cell's period were tried. Force constants are by central differences: along all 117 directions in PBEsol, and along the soft and polar ones (19 in r²SCAN+rVV10 and 23 in the LDA) in the others, with PBEsol's between the rest. Optical permittivities and Born charges are by perturbation theory, which VASP doesn't have for meta-GGAs. So each permittivity that is labelled r²SCAN+rVV10 has that functional's structure and forces, but PBEsol's optical part and Born charges on that structure. For fields of 1 MV/cm, the atoms are relaxed at fixed strain under the field's forces on their zero-field Born charges, with the symmetry that the field leaves. Gaps are on a finer mesh through Γ. A hybrid's is for the r²SCAN+rVV10 structure, as PBEsol's gap there plus the hybrid's change from it on a coarse mesh. The dielectric-dependent hybrid is PBE0 with its share of exact exchange set to 1 over PBEsol's mean optical permittivity there. In r²SCAN+rVV10 the force on an atom of Zn has a numerical ripple as it crosses the real-space grid. That was measured by sliding the whole crystal rigidly, at one k-point, and taken off the force constants, though some of it remains in the structure and in the values in a field. ", "definitions": "Permittivities are relative and at fixed strain, for one domain with classical ions at 0 K, and have no part from moving walls, hopping defects or carriers. a, b and c are the conventional axes of the ideal perovskite structure, as this cell deforms them. Where it shears them, values along a, b and c are along the three perpendicular directions that lie nearest to them. A mean is a third of the trace. A numerical range is for every force constant being 0.1 eV/Å² stiffer or softer, and a permittivity is given as over a value where a direction that carries a dipole is too flat to resolve. The permittivity between two fields is the change in electric displacement over the change in field, each applied to the relaxed cell. An axis's soft mode is the lowest transverse vibration that gives at least a tenth of the ions' permittivity along it, or else the one that gives most. Where several give about a tenth, a slight change in the forces can change which that is. A negative frequency is an imaginary one. A polar distortion is one that allows a polarisation which the ions on their ideal sites wouldn't, and may be only a dopant's off-centring. Shifts are from the nearest ideal sites, less the anions' mean shift. Their polarisation has no part from the electrons, and includes that of the atoms that move around a dopant or vacancy, which isn't ferroelectricity. Space groups hold within 0.012 Å, and coordinations are Hoppe's effective ones. A cell's framework is the bonds of the cations on Ti's sites, up to 1.3 times each one's mean length. The cell counts as its phase while it keeps most of the ideal framework's bonds, gains few others, and keeps roughly its shape, so it may be tilted, distorted, or rebuilt around a dopant.", "known_errors": ["Against measurements, where the first method is judged by marks that were set beforehand. In these checks alone, a cell with any polar distortion counts as having a 1/ε of 0, since none of the measured crystals is ferroelectric.", "1/ε of titanates and KTaO₃ at room temperature, in r²SCAN+rVV10, PBEsol and the LDA: 5 values are off by a mean 46%, 61% and 32%, or with signs −43%, −61% and −12% (mark 20%). That misses. Scored again afterwards, with each polar cell's own permittivity: 5 values are off by a mean 36%, 42% and 32%, or with signs −33%, −41% and −12%.", "1/ε of rutile, titanates and BaZrO₃ under 50 K, in r²SCAN+rVV10, PBEsol and the LDA: 6 values are off by a mean 32%, 49% and 31%, or with signs −27%, −49% and −2.7% (mark 20%). That misses.", "1/ε between undoped oxides or their axes, in r²SCAN+rVV10, PBEsol and the LDA: 20 changes are off by 23%, 24% and 26% of their mean size (mark 50%); the sign is right in 20, 20 and 20 of 20 (mark 80%). That passes. Scored again afterwards, with each polar cell's own permittivity: 20 changes are off by 24%, 26% and 26% of their mean size; the sign is right in 20, 19 and 20 of 20.", "1/ε with doping or alloying, in rutile, perovskites and MgO, where Al in rutile has only a sign, in r²SCAN+rVV10, PBEsol and the LDA: 7 changes are off by 132%, 122% and 136% of their mean size (mark 50%); the sign is right in 8, 5 and 7 of 10 (mark 80%). That misses. Scored again afterwards, with each polar cell's own permittivity: 7 changes are off by 62%, 72% and 63% of their mean size; the sign is right in 8, 6 and 7 of 10.", "Whether a crystal, alloy or strained film is ferroelectric when cold, in r²SCAN+rVV10, PBEsol and the LDA: it's right in 17, 15 and 17 of 19 (mark 80%). That passes.", "SrTiO₃'s permittivity between ±1 MV/cm at room temperature, from a fit that is probably extrapolated, and which of two directions in rutile a field lowers more, in r²SCAN+rVV10, PBEsol and the LDA: 1 value is off by 39%, 54% and 17%, or with signs 39%, 54% and 17% (mark 30%); the sign is right in 1, 1 and 1 of 1 (mark 100%). That misses.", "Undoped oxides' soft modes at room temperature, in r²SCAN+rVV10, PBEsol and the LDA: 11 values are off by a mean 17%, 27% and 15%, or with signs −14%, −27% and −9% (mark 15%). That misses.", "Undoped oxides' lattice constants at room temperature, in r²SCAN+rVV10, PBEsol and the LDA: 12 values are off by a mean 0.2%, 0.3% and 1.2%, or with signs −0.2%, −0.3% and −1.2% (mark 0.5%). That passes.", "Undoped oxides' optical permittivity, which for the first method is PBEsol's on its structure, in r²SCAN+rVV10, PBEsol and the LDA: 7 values are off by a mean 15%, 16% and 15%, or with signs 15%, 16% and 15% (mark 10%). That misses.", "Undoped oxides' gaps, mostly optical ones, in HSE06, the dielectric-dependent hybrid, r²SCAN+rVV10, PBEsol and the LDA: 18 values are off by a mean 8%, 6%, 29%, 42% and 40%, or with signs −2.6%, 3.0%, −29%, −42% and −40% (mark 10%); 11 changes are off by 38%, 20%, 38%, 48% and 43% of their mean size (mark 50%); the sign is right in 10, 11, 10, 9 and 10 of 11 (mark 80%). That passes.", "Undoped CaTiO₃'s permittivity in r²SCAN+rVV10 is about 290 to 590 along its axes, against a measured 170 at room temperature (quoted by Železný and others).", "A ferroelectric cell's permittivity is that of one frozen domain. So a dopant or strain that makes it more polar can lower it here, and yet raise it at room temperature, by bringing the Curie point nearer. No such permittivity has a check against measurements.", "A finer k-mesh moved a soft mode's force constant by up to 0.1 eV/Å² in rutile, anatase and SrTiO₃, which is about 3% of a permittivity of 100, and 30% of one of 1,000. Equivalent axes can differ by as much. Four cases were repeated whole on finer meshes, which moved their gaps by under 1%.", "In the first 63 repeats in Quantum ESPRESSO, with other potentials, PBEsol's 1/ε differed by a median 3%. Soft crystals differed more: KTaO₃'s permittivity was about 330 here and 2,500 there, and BaO's 109 and 75.", "A doped cell is one arrangement, and not an average over them. So the arrangement, and the cell's shape, can decide the sign of a change, and of a trend with the share.", "The learned potential slightly favours polar forms. Of the first 135 cells that were searched again from another seed, two ended lower, by 1 and 4 meV per formula unit. "], "doubts": ["Some of these results are doubtful; see the notes after them."], "static_permittivity_along_a_b_c": {"r²SCAN+rVV10": [116, 233, 165], "PBEsol": [124, 223, 168], "LDA": [76.9, 187, 146]}, "mean_static_permittivity": {"r²SCAN+rVV10": 171, "PBEsol": 172, "LDA": 137}, "principal_static_permittivities": {"r²SCAN+rVV10": [112, 162, 238], "PBEsol": [117, 161, 237], "LDA": [75.7, 138, 197]}, "optical_permittivity_along_a_b_c": {"PBEsol on the r²SCAN+rVV10 structure": [5.7, 5.81, 5.79], "PBEsol": [5.69, 5.79, 5.77], "LDA": [5.77, 5.87, 5.85]}, "along b (the most polarisable axis in PBEsol)": {"static_permittivity's_numerical_range": {"r²SCAN+rVV10": [208, 266], "PBEsol": [199, 255], "LDA": [167, 216]}, "permittivity_between_fields_of_±1_MV_per_cm": {"r²SCAN+rVV10": 149, "PBEsol": 157, "LDA": 114}, "polarisation_gained_in_each_field_uC_per_cm2": {"r²SCAN+rVV10": [11.4, 14.73], "PBEsol": [12.26, 15.36], "LDA": [10.24, 9.79]}, "energy_stored_in_each_field_J_per_cm3": {"r²SCAN+rVV10": [4.52, 4.48], "PBEsol": [4.66, 4.33], "LDA": [4.38, 4.03]}}, "soft_mode_along_a_b_c_per_cm": {"r²SCAN+rVV10": [63, 63, 78], "PBEsol": [58, 58, 74], "LDA": [80, 59, 59]}, "its_share_of_the_ions'_permittivity": {"r²SCAN+rVV10": [0.18, 0.25, 0.33], "PBEsol": [0.29, 0.32, 0.17], "LDA": [0.1, 0.37, 0.23]}, "the_cell's_lowest_and_highest_optical_vibration_per_cm": {"PBEsol": [58, 802]}, "gap_eV": {"r²SCAN+rVV10": 2.0, "PBEsol": 1.69, "LDA": 1.53, "HSE06": 3.26, "dielectric-dependent hybrid": 3.29}, "dielectric-dependent_hybrid's_share_of_exact_exchange": 0.174, "space_group": {"r²SCAN+rVV10": "P1, with a polar distortion", "PBEsol": "P1, with a polar distortion", "LDA": "P1, with a polar distortion"}, "a_b_c_A": {"r²SCAN+rVV10": [3.86, 3.845, 3.832], "PBEsol": [3.857, 3.842, 3.826], "LDA": [3.818, 3.804, 3.786]}, "angles_deg": {"r²SCAN+rVV10": [89.9, 89.9, 91.4], "PBEsol": [89.9, 89.9, 91.5], "LDA": [89.8, 89.9, 91.6]}, "volume_per_formula_unit_A3": {"r²SCAN+rVV10": 56.87, "PBEsol": 56.68, "LDA": 54.95}, "mean_polar_shift_of_Ti_along_a_b_c_A": {"r²SCAN+rVV10": [-0.045, 0.008, -0.024], "PBEsol": [-0.047, 0.007, -0.03], "LDA": [-0.037, -0.002, -0.008]}, "polarisation_of_the_ions'_shifts_by_formal_charges_uC_per_cm2": {"r²SCAN+rVV10": 4.9, "PBEsol": 5.3, "LDA": 3.7}, "mean_angle_at_the_anions_that_join_octahedra_deg": {"r²SCAN+rVV10": 152.0, "PBEsol": 151.6, "LDA": 150.9}, "what_explains_them_in_r²SCAN+rVV10": {"by_element": {"Ca": {"mean_bond_A": 2.451, "shortest_bond_A": 2.274, "coordination": 7.3, "largest_shift_A": 0.33, "mean_PBEsol_born_charge_along_a_b_c_e": [2.46, 2.48, 2.43]}, "Ti": {"mean_bond_A": 1.955, "shortest_bond_A": 1.848, "coordination": 5.8, "largest_shift_A": 0.12, "mean_PBEsol_born_charge_along_a_b_c_e": [6.18, 6.7, 6.76]}, "Zn": {"mean_bond_A": 2.068, "shortest_bond_A": 2.049, "coordination": 6.0, "largest_shift_A": 0.01, "mean_PBEsol_born_charge_along_a_b_c_e": [2.95, 2.89, 2.87]}, "Nb": {"mean_bond_A": 1.975, "shortest_bond_A": 1.922, "coordination": 5.9, "largest_shift_A": 0.03, "mean_PBEsol_born_charge_along_a_b_c_e": [7.87, 7.09, 7.02]}, "O": {"largest_shift_A": 0.56, "mean_PBEsol_born_charge_along_a_b_c_e": [-2.89, -2.93, -2.92]}}, "framework's_bonds": {"ideal": 48, "lost": 0, "new": 0}, "valence_edge": {"over_the_mean_potential_at_the_oxygen_cores_eV": 122.72, "elements'_shares": {"O": 0.72, "Zn": 0.24}}, "conduction_edge": {"over_the_mean_potential_at_the_oxygen_cores_eV": 124.72, "elements'_shares": {"Ti": 0.72, "Nb": 0.2, "O": 0.07}}}, "changes": {"from": "perovskite CaTiO₃, stress-free", "1000 over the mean static permittivity": {"r²SCAN+rVV10": 3.8, "PBEsol": 5.6, "LDA": 2.1, "methods_agree_on_the_sign": "yes", "note": "In PBEsol this change is only an estimate, since a direction in the cell that it's compared with is too flat to resolve. With a force constant of 0.02 eV/Å² there, 1000 over that cell's permittivity is 0.2, but it could be from 0 to 0.9."}, "the permittivity between fields of ±1 MV/cm along the most polarisable axis": {"r²SCAN+rVV10": -42.0, "PBEsol": -51.0, "LDA": -35.0, "methods_agree_on_the_sign": "yes"}, "the gap, in eV": {"r²SCAN+rVV10": -0.84, "PBEsol": -0.74, "LDA": -0.89, "HSE06": -0.71, "dielectric-dependent hybrid": -0.57, "methods_agree_on_the_sign": "yes"}}, "r²SCAN+rVV10_structure": {"cell_A": [[7.72, -0.092, 0.004], [-0.092, 7.69, 0.008], [0.004, 0.008, 7.664]], "fractional_positions": {"Ca": "0.0335 0.9880 0.0034; 0.9717 0.0267 0.4892; 0.0243 0.4675 0.0085; 0.9882 0.5242 0.4981; 0.5091 0.9755 0.0007; 0.4760 0.0326 0.4930; 0.5254 0.4717 0.0123; 0.4663 0.5144 0.4964", "Ti": "0.2502 0.2481 0.2503; 0.2493 0.2543 0.7489; 0.2493 0.7482 0.2457; 0.2393 0.7570 0.7428; 0.7385 0.7464 0.7496", "Zn": "0.7497 0.2500 0.2505", "Nb": "0.7501 0.2497 0.7506; 0.7509 0.7509 0.2474", "O": "0.2819 0.2925 0.9963; 0.0119 0.2043 0.2079; 0.2952 0.9967 0.2149; 0.2176 0.2052 0.5039; 0.0018 0.2068 0.7963; 0.2935 0.9994 0.7869; 0.2016 0.7248 0.0011; 0.0038 0.7952 0.2939; 0.2054 0.5036 0.2860; 0.3028 0.7749 0.5008; 0.0046 0.7921 0.7046; 0.2095 0.4985 0.7122; 0.6917 0.2129 0.9922; 0.4877 0.2968 0.2925; 0.7049 0.9890 0.3053; 0.8074 0.2866 0.5090; 0.4993 0.2929 0.7039; 0.7086 0.9960 0.6997; 0.7805 0.8134 0.9976; 0.4983 0.7051 0.2072; 0.7964 0.5107 0.1986; 0.7228 0.6874 0.5044; 0.5057 0.7070 0.7953; 0.7952 0.5031 0.8021"}}, "notes_on_the_results": {"doubts": ["In r²SCAN+rVV10, PBEsol and the LDA the cell is polar, so its permittivity may be a frozen ferroelectric's, and far from that at room temperature."]}, "run_times": ["a search with the learned potential PET-MAD (40 atoms): 267 s on 16 vCPUs (AMD EPYC).", "a search with the learned potential PET-MAD (40 atoms): 520 s on 32 vCPUs (AMD EPYC).", "PBEsol relaxation in VASP, 10 runs (40 atoms): 235 to 531 s each on 32 vCPUs (AMD EPYC, Intel Xeon).", "PBEsol forces on displaced atoms in VASP, 13 runs (40 atoms): 1,043 to 2,475 s each on 32 vCPUs (AMD EPYC, Intel Xeon).", "r²SCAN+rVV10 relaxation in VASP (40 atoms): 1,530 s on 32 vCPUs (AMD EPYC).", "PBEsol permittivity and Born charges by perturbation theory in VASP, 2 runs (40 atoms): 2,401 to 2,575 s each on 32 vCPUs (AMD EPYC).", "r²SCAN+rVV10 forces on displaced atoms in VASP, 7 runs (40 atoms): 667 to 1,266 s each on 32 vCPUs (AMD EPYC, Intel Xeon).", "r²SCAN+rVV10 forces on a crystal that slides across the grid in VASP, 2 runs (40 atoms): 643 to 1,813 s each on 16 vCPUs (AMD EPYC).", "r²SCAN+rVV10 relaxation under constant forces in VASP, 6 runs (40 atoms): 677 to 1,447 s each on 32 vCPUs (AMD EPYC, Intel Xeon).", "r²SCAN+rVV10 levels on a fine mesh in VASP (40 atoms): 752 s on 32 vCPUs (AMD EPYC).", "PBEsol relaxation under constant forces in VASP, 2 runs (40 atoms): 573 to 1,110 s each on 32 vCPUs (AMD EPYC, Intel Xeon).", "PBEsol levels on a fine mesh in VASP, 2 runs (40 atoms): 301 to 534 s each on 32 vCPUs (AMD EPYC, Intel Xeon).", "LDA relaxation in VASP (40 atoms): 669 s on 32 vCPUs (AMD EPYC).", "LDA forces on displaced atoms in VASP, 4 runs (40 atoms): 485 to 1,450 s each on 32 vCPUs (AMD EPYC, Intel Xeon).", "LDA permittivity and Born charges by perturbation theory in VASP (40 atoms): 1,365 s on 32 vCPUs (Intel Xeon).", "LDA relaxation under constant forces in VASP, 2 runs (40 atoms): 338 to 423 s each on 32 vCPUs (AMD EPYC, Intel Xeon).", "LDA levels on a fine mesh in VASP (40 atoms): 348 s on 32 vCPUs (AMD EPYC).", "HSE06 single point in VASP (40 atoms): 978 s on 32 vCPUs (AMD EPYC).", "dielectric-dependent hybrid single point in VASP (40 atoms): 891 s on 32 vCPUs (AMD EPYC)."]}